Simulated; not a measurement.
{"formula": "La4GeS3", "space_group": "R-3m", "property": "electric field gradients and quadrupole couplings", "method": {"name": "r²SCAN+rVV10", "program": "dft", "known_error": "In our tests on 74 crystals, 83 quadrupole couplings of various elements lay typically 10% from the measured ones, and within 25% four times in five, though small ones can be far off."}, "notes": ["The gradients are for atoms at rest. Vzz is the tensor's principal value of largest size. A coupling is the size of eQVzz/h, for the isotope's tabulated quadrupole moment Q (Stone, IAEA, INDC(NDS)-0833, 2021). A site's number counts its element's sites in the structure's order."], "caution": "Some of these results are doubtful; see the notes after them.", "values": {"sites": {"La1": {"Vzz_1e21_V_per_m2": 1.77, "asymmetry": 0.0, "Vzz_axis": "along c", "isotope": "139La", "quadrupole_coupling_size_MHz": 8.82, "highest_NQR_line_MHz": 1.89}, "La2": {"Vzz_1e21_V_per_m2": 1.34, "asymmetry": 0.0, "Vzz_axis": "along c", "isotope": "139La", "quadrupole_coupling_size_MHz": 6.67, "highest_NQR_line_MHz": 1.43}, "Ge": {"Vzz_1e21_V_per_m2": 1.28, "asymmetry": 0.0, "isotope": "73Ge", "quadrupole_coupling_size_MHz": 6.07, "highest_NQR_line_MHz": 1.01}, "S1": {"Vzz_1e21_V_per_m2": -0.14, "asymmetry": 0.0, "isotope": "33S", "quadrupole_coupling_size_MHz": 0.239, "highest_NQR_line_MHz": 0.119}, "S2": {"Vzz_1e21_V_per_m2": -0.89, "asymmetry": 0.0, "isotope": "33S", "quadrupole_coupling_size_MHz": 1.5, "highest_NQR_line_MHz": 0.748}}}, "structure": {"cell": {"a": 4.246, "c": 41.129}, "sites": [["La", "6c", 0, 0, 0.1271], ["La", "6c", 0, 0, 0.3757], ["Ge", "3a", 0, 0, 0], ["S", "3b", 0, 0, 0.5], ["S", "6c", 0, 0, 0.247]], "relaxed_in": "r²SCAN+rVV10", "starting_structure": "a guess, made by putting other elements into another crystal's structure, and relaxing or resizing it with learned potentials"}, "ground_state": {"method": "r²SCAN+rVV10", "program": "dft", "energy_above_hull_meV_per_atom": 54, "magnetic_order": "none"}, "notes_on_the_results": {"notes": ["At Ge, S1 and S2, a coarser mesh of k-points may change the gradient by up to a quarter, or by 0.04 × 10²¹ V/m² where it is small.", "The remaining notes are on the crystal's structure and ground state.", "The crystal lies 54 meV per atom above another structure of this formula, one built by analogy with a form of Ce₄GeS₃, in space group I4/mmm."]}, "run_times": {"this_property": ["r²SCAN+rVV10 single point with electric field gradients, 2 runs (8 atoms): 13 s (1,024 k-points) and 17 s (2,000 k-points) on 16 vCPUs (AMD EPYC)."]}}